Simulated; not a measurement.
{"formula": "Ba7Sr2", "space_group": "P-62m", "property": "Bader charges", "method": {"name": "r²SCAN, with Bader's analysis of the density", "program": "our DFT code", "known_error": "In our tests on over 100 crystals, our DFT code's and VASP's mean charges of an element differed by 0.01 e in the median, and by about 0.3 e at most, in perchlorates, where our DFT code's match a calculation with all the electrons."}, "notes": ["Sites are numbered by element in the order of the structure's list, and are given only where an element's atoms differ by 0.05 e or more.", "A Bader charge is not an oxidation state: in a salt it's usually smaller, and in an alloy it also counts how the atoms share the space.", "Our own script averages the atoms' charges, and gives any maximum of the density on a bond between two like atoms of a non-metal or metalloid to those atoms."], "caution": "Some of these results are doubtful; see the notes after them.", "structure": {"cell": {"a": 12.4, "c": 4.34}, "sites": [["Ba", "1a", 0, 0, 0], ["Ba", "3f", 0.3487, 0, 0], ["Ba", "3g", 0.6766, 0, 0.5], ["Sr", "2d", "1/3", "2/3", 0.5]], "relaxed_in": "r²SCAN", "starting_structure": "a calculated one from the Alexandria database"}, "values": {"mean_charges_e": null}, "ground_state": {"method": "r²SCAN", "program": "our DFT code", "energy_above_hull_meV_per_atom": 7, "magnetic_order": "ferromagnetic", "kind_of_order_is_decided_in_this_method": false}, "notes_on_the_results": {"notes": ["A run for this analysis departs from the ground state's: the energy differs by over 25 meV per atom. So one of the two isn't converged, or they are in different states. For that reason its figures, which follow, don't count as the crystal's values.", "Bader charges, in e, as each element's mean: Ba +0.15 and Sr −0.51.", "Where an element's atoms differ, their charges by site are: Ba1 −0.20, Ba2 +0.32 and Ba3 +0.09.", "The atoms' regions have mean volumes, in Å³, of: Ba 61.5 and Sr 73.7.", "The remaining notes are on the crystal's structure and ground state.", "The magnetic order is undecided, since the states that were compared may fill their orbitals differently. DFT often gives a metal weak moments that the real one lacks, so this one's may not be real."]}, "run_times": {"this_property": ["Our DFT code, r²SCAN single point with Bader charges, 2 runs (9 atoms, 192 k-points, spin-polarised): 2.8 to 4.7 min each on 16 vCPUs (AMD EPYC)."]}}